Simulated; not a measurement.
{"formula": "Na3Cr2ZrTe6", "space_group": "C2/m", "property": "band gap", "method": {"name": "HSE06, without phonons or spin–orbit coupling", "program": "The DFT code, with its own PAW data", "known_error": "In our tests on 44 magnetic insulators of 3d metals, HSE06 missed the measured gap, mostly an edge of absorption, by 0.7 eV on average, and was usually too wide."}, "notes": ["Spin–orbit coupling, which is left out, may narrow or close this gap.", "In our tests on 257 tellurides, it took 0.2 eV off the gap in the median, and up to 0.6.", "HSE06 can open a false gap in a magnetic chalcogenide, pnictide or intermetallic compound of V, Cr, Fe, Co or Ni that is really a metal, or make a real gap far too wide: in one of our tests three times the measured one.", "HSE06 with spin–orbit coupling isn't set up here for magnets.", "The remaining notes are on the crystal's structure and ground state.", "r²SCAN+rVV10 can give a metal moments that are too large, or that the real one lacks, and can choose the wrong order.", "r²SCAN puts the magnetic metals Cr, Fe and Co too low in energy beside many of their compounds, so this crystal's energy above the hull may be too high."], "values": {"band_gap_eV": 0.28, "gap_type": null, "least_direct_gap_eV": null, "band_gap_with_spin_orbit_eV": null}, "structure": {"cell": {"a": 7.146, "b": 12.367, "c": 7.753, "beta": 108.02}, "sites": [["Na", "2a", 0, 0, 0], ["Na", "4g", 0, 0.3368, 0], ["Cr", "4h", 0, 0.1671, 0.5], ["Zr", "2d", 0, 0.5, 0.5], ["Te", "4i", 0.2276, 0, 0.7132], ["Te", "8j", 0.2427, 0.3284, 0.7139]], "relaxed_in": "r²SCAN+rVV10", "starting_structure": "a calculated one from the Alexandria database"}, "ground_state": {"method": "r²SCAN+rVV10", "program": "dft", "energy_above_hull_meV_per_atom": 36, "band_gap_eV": 0.0, "band_gap_with_spin_orbit_eV": 0.0, "magnetic_order": "ferromagnetic"}, "notes_on_the_results": {"notes": ["By itself the majority spin has a gap of 0.28 eV, and the minority spin one of 1.30.", "The band edges were sought over the whole zone, but the least direct gap wasn't.", "HSE06's state is the lowest that the DFT code found in a search among other orbitals, spin states and valences, in the ground state's cell and magnetic order.", "It lies 2.5 meV per atom below the state that HSE06 reaches without a search, which has no gap.", "Atoms of Cr whose moments are alike in size in r²SCAN+rVV10, at about 3.49 μB, have from 3.58 to 3.78 μB in it.", "Its electrons have less symmetry than the structure, which wasn't relaxed in that state.", "A distortion would probably widen the gap.", "The search can miss a lower state, and doesn't try orders of the charges or orbitals that need a larger cell.", "The gap is from a k-mesh of 48 points, and is 1% narrower on one of 144.", "The remaining notes are on the crystal's structure and ground state.", "The ground state's Fermi level lies about 0.2 eV above a gap of about 0.4 eV, with 1 electron between them for every 12 atoms."]}, "run_times": {"this_property": ["HSE06 single point (12 atoms, 48 k-points, spin-polarised): 49 s on 16 vCPUs (Intel Xeon).", "HSE06 search for a lower state of the electrons (12 atoms, 48 k-points, spin-polarised): 8.8 min on 16 vCPUs (Intel Xeon).", "HSE06 single point with a search for the band edges (12 atoms, 48 k-points, spin-polarised): 50 s on 16 vCPUs (Intel Xeon).", "HSE06 single point with a search for the band edges, on a denser k-mesh (12 atoms, 144 k-points, spin-polarised): 2.1 min on 16 vCPUs (Intel Xeon).", "Together these used 3.3 vCPU-hours."]}}